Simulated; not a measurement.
{"series": "POF3* → PF3* + O*, on the clean faces of conductors", "what_changes": "the face", "about": "These values are gathered from the members' own records, and the series may have further members that aren't given here. A pair of members is compared in the methods that have both. The methods disagree on it if two put it in opposite orders, each by more than any stated margin, and it's otherwise too close to tell if one is within that margin. Signs are counted likewise. A percentage is null where the mean size is within the margin. Agreement between methods doesn't show that they're right.", "quantities": [{"quantity": "the reaction's energy, in eV", "methods_and_checks": ["Plane-wave PAW DFT. rev-vdW-DF2 made the structures and vibrations, from starts that learned potentials proposed, and r²SCAN+rVV10, optB88-vdW and RPBE are single points on those structures. optB88-vdW is close kin to rev-vdW-DF2, so their agreement shows little, and RPBE has no dispersion, so it binds large fragments too weakly. A star marks what is adsorbed. Each fragment is alone in its cell on a clean face, where a film that grows is crowded and rough. Energies are electronic, with no zero-point energy unless they say so. Against 9 binding energies of H, O and small molecules on Ru, Rh and Ir, derived from measurements, the mean absolute error was 0.33 eV (29% of the mean size) in rev-vdW-DF2, 0.49 (43%) in r²SCAN+rVV10, 0.33 (29%) in optB88-vdW and 0.29 (25%) in RPBE. In rev-vdW-DF2, all of them were too strong. RPBE's error is mostly that of NH₃ and two alkanes, which it binds too weakly or not at all. In rev-vdW-DF2, 7 differences between them of over 0.2 eV (0.61 on average) were 25% off, and 100% had the right sign. So rev-vdW-DF2 missed our pass mark (0.2 eV and 25%, with differences under 50% off and 85% right in sign). Trends between faces are barely tested. No measured case had a halogen, a precursor or a large ligand, or was on Mo or a compound."], "members": [{"member": "Co(0001)", "rev-vdW-DF2": -1.16, "r²SCAN+rVV10": -0.98, "optB88-vdW": -1.11, "RPBE": -0.74}, {"member": "Ir(111)", "rev-vdW-DF2": -0.75, "r²SCAN+rVV10": -0.79, "optB88-vdW": -0.75, "RPBE": -0.85}, {"member": "Mo(110)", "rev-vdW-DF2": -1.27, "r²SCAN+rVV10": -1.25, "optB88-vdW": -1.28, "RPBE": -1.4}, {"member": "Pt(111)", "rev-vdW-DF2": -0.02, "r²SCAN+rVV10": -0.2, "optB88-vdW": 0.09, "RPBE": 0.48}, {"member": "Rh(100)", "rev-vdW-DF2": -0.44, "r²SCAN+rVV10": -0.44, "optB88-vdW": -0.45, "RPBE": -0.58}, {"member": "Rh(111)", "rev-vdW-DF2": -0.77, "r²SCAN+rVV10": -0.77, "optB88-vdW": -0.76, "RPBE": -0.86}, {"member": "Rh(211)", "rev-vdW-DF2": -0.56, "r²SCAN+rVV10": -0.47, "optB88-vdW": -0.55, "RPBE": -0.84}, {"member": "Ru(0001)", "rev-vdW-DF2": -1.16, "r²SCAN+rVV10": -1.25, "optB88-vdW": -1.15, "RPBE": -1.19}], "agreement": {"margin": 0.05, "all methods but RPBE": {"on_each_member's_sign": {"agree": 7, "disagree": 1}, "on_each_pair's_order": {"agree": 24, "disagree": 0, "too_close_to_tell": 4}}, "all methods": {"on_each_member's_sign": {"agree": 7, "disagree": 1}, "on_each_pair's_order": {"agree": 19, "disagree": 3, "too_close_to_tell": 6}}, "r²SCAN+rVV10 against rev-vdW-DF2": {"on_each_member's_sign": {"agree": 7, "disagree": 0, "too_close_to_tell": 1}, "on_each_pair's_order": {"agree": 24, "disagree": 0, "too_close_to_tell": 4}, "mean_difference": -0.0025, "mean_absolute_difference_as_percent_of_the_mean_size": 9.8, "mean_absolute_difference_in_changes_between_members_as_percent_of_their_mean_size": 25.4}, "optB88-vdW against rev-vdW-DF2": {"on_each_member's_sign": {"agree": 7, "disagree": 0, "too_close_to_tell": 1}, "on_each_pair's_order": {"agree": 26, "disagree": 0, "too_close_to_tell": 2}, "mean_difference": 0.0212, "mean_absolute_difference_as_percent_of_the_mean_size": 3.4, "mean_absolute_difference_in_changes_between_members_as_percent_of_their_mean_size": 8.3}, "RPBE against rev-vdW-DF2": {"on_each_member's_sign": {"agree": 7, "disagree": 0, "too_close_to_tell": 1}, "on_each_pair's_order": {"agree": 21, "disagree": 3, "too_close_to_tell": 4}, "mean_difference": 0.0188, "mean_absolute_difference_as_percent_of_the_mean_size": 27.6, "mean_absolute_difference_in_changes_between_members_as_percent_of_their_mean_size": 60.5}}}, {"quantity": "the barrier, as the rise from the reactants to the highest of them, the top and the products, in eV", "methods_and_checks": ["Plane-wave PAW DFT. rev-vdW-DF2 made the structures and vibrations, from starts that learned potentials proposed, and r²SCAN+rVV10, optB88-vdW and RPBE are single points on those structures. optB88-vdW is close kin to rev-vdW-DF2, so their agreement shows little, and RPBE has no dispersion, so it binds large fragments too weakly. A star marks what is adsorbed. Each fragment is alone in its cell on a clean face, where a film that grows is crowded and rough. Energies are electronic, with no zero-point energy unless they say so. Against 15 barriers of small molecules on Ru, Rh, Ir and NiAl, derived from measurements (three are those of functionals that match molecular beams, one of them RPBE), the mean absolute error was 0.41 eV (46% of the mean size) in rev-vdW-DF2, 0.50 (55%) in r²SCAN+rVV10, 0.35 (39%) in optB88-vdW and 0.16 (18%) in RPBE. On average rev-vdW-DF2 put the 7 from the gas 0.56 eV (77%) too low, the 5 splittings on the surface 0.29 eV (31%) too low and the 3 recombinations 0.28 eV (22%) too high. In rev-vdW-DF2, 29 differences between them of over 0.2 eV (0.87 on average) were 58% off, and 86% had the right sign. So rev-vdW-DF2 missed our pass mark (0.2 eV and 25%, with differences under 50% off and 85% right in sign). RPBE met it. Trends between faces are barely tested. No measured case had a halogen, a precursor or a large ligand, or was on Mo or a silicide."]}]}